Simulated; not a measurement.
{"formula": "Cs2TeO3", "space_group": "P321", "property": "dielectric response", "method": {"name": "r²SCAN perturbation theory for the field, and r²SCAN+rVV10 finite displacements for the vibrations, at 0 K", "program": "dft", "known_error": "In our tests against measurements, in r²SCAN, electronic permittivities of main-group and closed-shell compounds were typically 4% too high (65 crystals), and static ones under 20 were 4% off (85, mostly measured at room temperature)."}, "notes": ["The indices and the reflectance, at normal incidence, hold well below the gap and above the vibrations, and the polarisability is by Clausius and Mossotti's relation. A single permittivity is a mean over directions, and the single index and the reflectance follow from the mean electronic permittivity. The principal indices are listed lowest first, and the birefringence is their spread.", "Tensors have x along a and y in the plane of a and b, and a Born tensor is that of the atom at its site's listed position, with a row for each direction of the field. An element's sites are numbered in the structure's order.", "The listed frequencies are harmonic, at Γ and transverse, with each degenerate set given once. Stability away from Γ wasn't calculated.", "The static permittivity is for a cell that keeps its shape, so it leaves out any part from a piezoelectric strain.", "The values leave out spin–orbit coupling.", "The remaining notes are on the crystal's structure and ground state.", "The gap in r²SCAN+rVV10 is typically 20 to 30% too narrow, by our tests."], "values": {"static_permittivity": 7.53, "electronic_permittivity": 2.88, "ionic_permittivity": 4.65, "refractive_index": 1.7, "principal_refractive_indices": [1.672, 1.709, 1.709], "birefringence": 0.037, "reflectance_below_the_gap": 0.067, "electronic_polarisability_Å3_per_formula_unit": 14.1, "static_permittivity_tensor": [[8.36, 0, 0], [0, 8.36, 0], [0, 0, 5.88]], "electronic_permittivity_tensor": [[2.92, 0, 0], [0, 2.92, 0], [0, 0, 2.79]], "born_charges_e": [{"site": "Cs1", "mean": 1.49, "tensor": [[1.47, 0, 0], [0, 1.47, 0], [0, 0, 1.53]]}, {"site": "Cs2", "mean": 1.36, "tensor": [[1.33, 0, 0], [0, 1.33, 0], [0, 0, 1.42]]}, {"site": "Cs3", "mean": 1.29, "tensor": [[1.3, 0.05, 0], [-0.05, 1.3, 0], [0, 0, 1.29]]}, {"site": "Te", "mean": 2.06, "tensor": [[2.41, 0.02, 0], [-0.02, 2.41, 0], [0, 0, 1.36]]}, {"site": "O", "mean": -1.59, "tensor": [[-1.16, -0.26, 0.19], [-0.25, -2.25, 0.65], [0.06, 0.12, -1.37]]}], "infrared_active_frequencies_cm-1": [48, 54, 57, 66, 73, 73, 92, 93, 104, 108, 110, 287, 289, 323, 715, 718, 759], "permittivity_that_each_adds": [0.76, 0.07, 0.01, 0.43, 0.0, 0.1, 0.85, 0.3, 0.7, 0.39, 0.46, 0.05, 0.07, 0.21, 0.23, 0.01, 0.02], "other_optical_frequencies_cm-1": [61, 89, 103, 351, 767], "highest_polar_longitudinal_frequency_cm-1": 768}, "structure": {"cell": {"a": 6.721, "c": 7.867}, "sites": [["Cs", "1a", 0, 0, 0], ["Cs", "1b", 0, 0, 0.5], ["Cs", "2d", "1/3", "2/3", 0.1342], ["Te", "2d", "1/3", "2/3", 0.6573], ["O", "6g", 0.14, 0.3898, 0.7653]], "relaxed_in": "r²SCAN+rVV10", "starting_structure": "a calculated one from the Materials Project"}, "ground_state": {"method": "r²SCAN+rVV10", "program": "dft", "energy_above_hull_meV_per_atom": 0, "magnetic_order": "none"}, "notes_on_the_results": {"notes": ["Of the 4.65 that the ions add to the mean permittivity, 0.85 comes from the vibration at 92 cm⁻¹ (kinetic energy 60% Cs and 30% Te), 0.76 from that at 48 cm⁻¹ (84% Cs and 13% O) and 0.70 from that at 104 cm⁻¹ (93% O). The polar vibrations' mean frequency, weighted by what each adds and taken over inverse squares, is 79 cm⁻¹.", "The lowest optical vibration's kinetic energy is 84% Cs and 13% O, and the highest one's 93% O."]}, "run_times": {"this_property": ["r²SCAN+rVV10 finite-difference Γ-point phonons with their ground state (12 atoms, 36 k-points): 54 s on 16 vCPUs (Intel Xeon).", "r²SCAN DFPT permittivity and Born charges with their ground state (12 atoms, 36 k-points, further k-points of its own for the field's response): 11 s on 16 vCPUs (AMD EPYC).", "Together these used 17 vCPU-minutes."]}}